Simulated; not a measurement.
{"formula": "CuCl2", "space_group": "C2/m", "property": "electronic permittivity and Born charges", "method": {"name": "HSE06 perturbation theory, with the ions held, on the structure from r²SCAN+rVV10, in its magnetic order and averaged over that order's domains", "program": "dft", "known_error": "In our tests of HSE06 on 15 magnetic insulators, beside four in which it gave no value or didn't finish, the electronic permittivity was typically 6% from the measured one, and no crystal's mean error was much over 10%, except in two compounds of Eu, whose values were 20 and 51% too high, but no tested crystal was made of layers or chains."}, "notes": ["The indices and the reflectance, at normal incidence, hold well below the gap and above the vibrations, and the polarisability is by Clausius and Mossotti's relation. A single permittivity is a mean over directions, and the single index and the reflectance follow from the mean electronic permittivity. The principal indices are listed lowest first, and the birefringence is their spread.", "Tensors have x along a and y in the plane of a and b, and a Born tensor is that of the atom at its site's listed position, with a row for each direction of the field.", "The structure's stability wasn't tested in HSE06.", "The remaining notes are on the crystal's structure and ground state.", "Without a U, the gap in r²SCAN+rVV10 of a compound with moments on an open d shell can be several times too narrow.", "r²SCAN+rVV10 can choose the wrong magnetic order, or give one to a crystal that really has none."], "caution": "Some of these results are doubtful; see the notes after them.", "values": {"electronic_permittivity": 3.73, "refractive_index": 1.93, "principal_refractive_indices": [1.695, 1.866, 2.201], "birefringence": 0.507, "reflectance_below_the_gap": 0.101, "electronic_polarisability_Å3_per_formula_unit": 7.24, "electronic_permittivity_tensor": [[3.21, 0, 0.3], [0, 4.85, 0], [0.3, 0, 3.14]], "born_charges_e": [{"site": "Cu", "mean": 1.73, "tensor": [[1.63, 0, 0.01], [0, 2.51, 0], [0.16, 0, 1.04]]}, {"site": "Cl", "mean": -0.86, "tensor": [[-0.82, 0, -0.01], [0, -1.26, 0], [-0.08, 0, -0.52]]}]}, "structure": {"cell": {"a": 6.756, "b": 3.289, "c": 6.544, "beta": 118.97}, "sites": [["Cu", "2a", 0, 0, 0], ["Cl", "4i", 0.2715, 0, 0.7626]], "relaxed_in": "r²SCAN+rVV10", "starting_structure": "a measured one from the Crystallography Open Database"}, "ground_state": {"method": "r²SCAN+rVV10", "program": "dft", "energy_above_hull_meV_per_atom": 0, "magnetic_order": "antiferromagnetic"}, "notes_on_the_results": {"notes": ["Where the gap without exact exchange is narrow or closed, as it is here, HSE06's electronic permittivity can be far off.", "The remaining notes are on the crystal's structure and ground state.", "Learned potentials relaxed some other structures of this formula and put them higher, and DFT didn't calculate them, so one may still be lower.", "A non-collinear magnetic order, of which none was calculated, is likely to be lower."]}, "run_times": {"this_property": ["HSE06 single point (12 atoms, 36 k-points, spin-polarised): 28 s on 16 vCPUs (AMD EPYC).", "HSE06 DFPT permittivity and Born charges with their ground state (12 atoms, 36 k-points, further k-points of its own for the field's response, spin-polarised): 4.7 min on 32 vCPUs (AMD EPYC).", "Together these used 2.6 vCPU-hours."]}}